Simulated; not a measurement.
{"reaction": "[TiF₃(H₂O)₃]⁺ + e⁻ ⇌ [TiF₃(H₂O)₃]", "what": "Reduction of Ti(IV) with 3 × fluoride, at a net charge of +1, to Ti(III), with no proton", "ligand": {"name": "fluoride", "as_a_neutral_molecule": "HF", "SMILES_without_its_movable_protons,_and_with_its_donors_numbered": "[F-:1]"}, "about": "An equilibrium in water at 25 °C and infinite dilution, of the sort that decides what wet etches, cleans and polishes dissolve and keep in solution. A complex here has one central atom, and is given in its lowest form found, with whatever number of bound waters that has. Ions and ligands are crossed to fill series, so many of these species would really precipitate, polymerise or react further, or form too slowly to be seen, and none of that is considered.", "series": ["Reduction of M(IV) with 3 × fluoride, at a net charge of +1, to M(III), with no proton", "Reduction of Ti(IV) with 3 × L, at a net charge of +1, to Ti(III), with no proton", "Reduction of Ti(IV) with n × fluoride, at a net charge of +1, to Ti(III), with no proton", "Reduction of Ti(IV) with 3 × fluoride, at a net charge of q, to Ti(III), with no proton"], "method": {"solvent": "There are two models of the water, both inside a continuum. The fuller one gives each solute 12 explicit outer waters, beyond any that are bound to its centre. The other has no outer waters. The continuum has no hydrogen bonds, and hydrates small or highly charged ions too weakly, so without outer waters a reaction that neutralises charge is often too favourable by many powers of ten.", "structures": "The learned potential OrbMol-v2, with a cheap continuum and corrections from DFT, searched the number of bound waters, the donors, the protons' places, the shape and the conformation. The lowest forms were then relaxed in B3LYP-D4 by PySCF, in C-PCM water with SMD's radii, with def2-SVP on H to F, def2-TZVP on heavier atoms (less the main groups' f functions), and diffuse functions on N, chalcogens and halogens. They were ranked by their free energy in ωB97M-V, the main method, less 8 kJ/mol for each bound water, which is our estimate of its gain from outer waters. The lowest was given outer waters, as were any close second and any likely form with one or two more bound waters, which may last only among outer ones. The lowest of those was then taken, by that method and the potential's vibrations, or by DFT's own where those were in doubt. It's used in every method. The model with no outer waters uses the form from which that cluster was begun, which needn't be its own lowest. Except under its clusters, a species is described below as it is with no outer waters.", "outer_waters": "The learned potential searched about 250 arrangements of the outer waters on that form, and B3LYP-D4 relaxed the whole of the likeliest cluster in which the solute keeps its protons and ligands. Its vibrations are from one-sided differences of DFT's forces, less the potential's estimate of their anharmonic error. A solute X has the chemical potential of X(H₂O)₁₂, less that of (H₂O)₁₂ at a twelfth of the liquid's concentration. One minimum so stands for the liquid's many arrangements. Bound waters may come off as it relaxes, which leaves more than 12 outer ones, and those further ones are subtracted at water's own chemical potential. The solute's conformation isn't searched again among the waters, so it may keep an inner hydrogen bond that they would really open. A free ligand, or an ion with only water's ligands, usually has the mean of two or three independent searches. Any CCSD(T) value with outer waters is ωB97M-V's, plus what CCSD(T) changes in the reaction without them, in which each proton is for this counted as H₃O⁺ less H₂O. There is none if a species has another form among the waters.", "free_energies": "All methods share the terms for nuclear motion: a rigid rotor with B3LYP-D4's unscaled harmonic vibrations, from differences of its forces, with Grimme's free-rotor entropy for modes under about 100 cm⁻¹. Small imaginary wavenumbers, which waters' nearly free turns often give, count as real. The terms include the spin's multiplicity and the symmetry number, which for a complex and its clusters is that of its donors on the nearest ideal polyhedron, halved if it's chiral and its ligand isn't. A linear complex has the whole molecule's, if that is larger. Other forms, conformers and orbital degeneracy aren't counted. Solutes are at 1 mol/L, and water is the pure liquid.", "stand_ins": "So it searched again, with a closed-shell element standing in for the centre, for the outer waters of [TiF₃(H₂O)₃]⁺, and for the outer waters of [TiF₃(H₂O)₃]. DFT relaxed both results with the real element, and the second was taken if it was clearly lower or a new form.", "energies": "Final energies are single points by PySCF, in the def2-TZVPD basis with density fitting, in SMD's continuum of water at 25 °C, with SMD18's radii for Br and I and at least 2 Å for each metal. Elements past Kr have def2's scalar-relativistic core potentials, and there is no other relativity, no spin–orbit coupling and no counterpoise correction. The second continuum is C-PCM, with 1.2 times the van der Waals radii (1.32 Å for H, and at least 2.4 Å for metals) and no surface tensions. The values in a vacuum are on the same structures. There most ions with two or more negative charges don't bind their last electrons, which only the basis holds in. ωB97M-V was repeated in def2-QZVPPD, as a check of the basis. Psi4 repeated ωB97M-V as a second code, with PCMSolver's IEF-PCM on the same spheres, in the median of five tilings. It began from PySCF's orbitals in a small basis, and took from PySCF SMD's surface tensions and any core potentials' integrals. Open shells are unrestricted. Several fillings of the centre's open shell were tried where its levels lie close.", "water": "With outer waters, a water molecule's chemical potential is the step from (H₂O)₁₂ to (H₂O)₁₃, by the means of about 16 searches of each. Without them, it's that of one molecule in the continuum, at 55.34 mol/L.", "protons": "With outer waters, the proton's chemical potential is calculated, as the step from (H₂O)₁₂ to H⁺(H₂O)₁₂. Without them it isn't calculated: its hydration free energy is −1112.5 kJ/mol, which Tissandier and colleagues derived from measurements (as given by Kelly, Cramer and Truhlar, J. Phys. Chem. B 111, 408).", "electrons": "The electron is at the standard hydrogen electrode, with H₂ gas at 1 bar calculated in the same method.", "properties": "Charges, spins and Wiberg's bond orders are of ωB97M-V's orbitals in SMD, in intrinsic atomic orbitals that are built on the free atoms' Hartree–Fock orbitals. The frontier levels are that calculation's too, where the lowest empty one is often a diffuse state, and the dipole is about the centre of mass.", "tests": "Of 464 species that were searched again with twice the starts, 13 came out over 14 kJ/mol lower with outer waters, which is 2.5 powers of ten in a constant, and 13 as much higher. The largest fall was 25 kJ/mol. Of 925 searches of outer waters on ions that had several, 1 ended over 25 kJ/mol above their middle one, or the lower of two. Such a stray is left out, but wouldn't be noticed in a complex with a ligand, which nearly always has only one. In 189 reactions with no outer waters, ωB97M-V/def2-QZVPPD was 2.9 kJ/mol from the main method on average (4.2% of their free energies' mean size). In 189 reactions with no outer waters, ωB97M-V by Psi4 was 0.9 kJ/mol from the main method on average (1.3% of their free energies' mean size).", "runs": "The runs below include those on rival forms, whose warnings needn't apply to the forms that are used."}, "results": [{"model": "with 12 outer waters", "equation": "[TiF₃(H₂O)₃]⁺ + e⁻ ⇌ [TiF₃(H₂O)₃]", "known_error": "Against 76 potentials that were measured, or follow from measured constants, ωB97M-V's values with 12 outer waters were 0.20 V off on average (34% of their mean size), with a mean error of +0.12. The other methods' average misses were: PBE0-D3(BJ) 0.19, r²SCAN-D4 0.31, CCSD(T) 0.08 (on 12). Between like-charged cases that differ only in the ion or the ligand, the 104 changes were off by 35% of their measured mean size, and 96% of the 83 of 0.2 V or more had the right sign. Within one oxidation state, the 46 changes were off by 14% of their measured mean size, and 100% of the 35 of 0.2 V or more had the right sign. The check of ωB97M-V, whose marks were 0.3 V, 50% and 85%, was passed. For the 4 with this case's charges, the mean error was +0.19. Too few have this ion or this ligand to give an error for those.", "scatter": "Independent searches of one solute's outer waters scatter by about 6 kJ/mol, which here is a standard deviation of about 0.08 in the value.", "standard potential against the hydrogen electrode, in V": {"ωB97M-V": 0.27, "PBE0-D3(BJ)": 0.12, "r²SCAN-D4": -0.43}, "agreement": "The 3 methods differ in sign, and span 0.70, or 259% of ωB97M-V's value. They share the structures and the model of the water, whose errors aren't in that spread."}, {"model": "with no outer waters", "equation": "[TiF₃(H₂O)₃]⁺ + e⁻ ⇌ [TiF₃(H₂O)₃]", "known_error": "Against 76 potentials that were measured, or follow from measured constants, ωB97M-V's values with no outer waters were 0.47 V off on average (83% of their mean size), with a mean error of +0.43. The other methods' average misses were: PBE0-D3(BJ) 0.36, r²SCAN-D4 0.27, LC-ωPBE-D3(BJ) 0.44, CCSD(T) 0.29 (on 12). Between like-charged cases that differ only in the ion or the ligand, the 104 changes were off by 29% of their measured mean size, and 99% of the 83 of 0.2 V or more had the right sign. Within one oxidation state, the 46 changes were off by 18% of their measured mean size, and 100% of the 35 of 0.2 V or more had the right sign. The check of ωB97M-V, whose marks were 0.3 V, 50% and 85%, was missed. For the 4 with this case's charges, the mean error was +0.48. Too few have this ion or this ligand to give an error for those.", "standard potential against the hydrogen electrode, in V": {"ωB97M-V": 0.37, "PBE0-D3(BJ)": 0.06, "r²SCAN-D4": -0.44, "LC-ωPBE-D3(BJ)": 0.28}, "agreement": "The 4 methods differ in sign, and span 0.81, or 219% of ωB97M-V's value. They share the structures and the model of the water, whose errors aren't in that spread.", "in_another_continuum": {"ωB97M-V in C-PCM": 0.56}, "repeats": {"ωB97M-V": 0.37, "ωB97M-V/def2-QZVPPD": 0.326, "ωB97M-V by Psi4": 0.374}}], "free_energy's_parts_kJ_per_mol, with H₂ as the reductant": {"ωB97M-V energy in a vacuum": 884.9, "ωB97M-V SMD solvation": 219.1, "the protons' cited hydration": -1112.5, "B3LYP-D4 nuclear motion, with spin and symmetry": -27.1, "total with no outer waters": -35.7, "ωB97M-V change to the model with outer waters": 9.4, "total with 12 outer waters": -26.3}, "species": [{"species": "[TiF₃(H₂O)₃]⁺", "spin": "singlet", "coordination_number": 6, "shape": "distorted octahedral", "opposite_each_other": ["F and H₂O", "F and H₂O", "F and H₂O"], "bonds_to_the_centre": [{"donor": "F", "B3LYP-D4_lengths_Å": [1.779, 1.78, 1.78], "ωB97M-V_bond_orders": [0.88, 0.88, 0.88]}, {"donor": "H₂O", "B3LYP-D4_lengths_Å": [2.107, 2.109, 2.116], "ωB97M-V_bond_orders": [0.36, 0.35, 0.34]}], "ωB97M-V_charges_e": {"Ti": 1.69, "F, on average": -0.45, "H₂O, on average": 0.22}, "most_positive_proton": {"on": "O", "ωB97M-V_charge_e": 0.454, "B3LYP-D4_bond_length_Å": 0.973}, "ωB97M-V_levels_eV": {"highest filled": -12.974, "lowest empty": -0.813}, "ωB97M-V_dipole_D": 14.84, "ωB97M-V_SMD_solvation_energy_kJ_per_mol": -384.4, "B3LYP-D4_zero_point_energy_kJ_per_mol": 212.3, "symmetry_number": 3, "searched": {"relaxations by the learned potential": 352, "constitutions ranked by DFT": 13, "forms that DFT began to relax": 6}, "B3LYP-D4_harmonic_wavenumbers_cm⁻¹": "92 115 132 160 182 190 198 209 220 226 228 236 252 313 324 365 380 430 627 634 646 674 677 683 1571 1577 1579 3720 3723 3728 3797 3799 3807", "B3LYP-D4_atoms_Å": "Ti 0.000 0.000 0.000; F 0.161 1.643 -0.663; F 1.616 -0.623 -0.409; F 0.261 0.359 1.723; O -2.059 0.447 0.090; O -0.713 -1.852 0.733; O -0.567 -0.848 -1.844; H -2.471 1.064 -0.540; H -2.704 -0.259 0.268; H -0.440 -2.178 1.608; H -0.819 -2.623 0.150; H -0.057 -1.582 -2.229; H -1.503 -0.999 -2.062", "its_clusters_with_outer_waters": [{"hydrogen_bonds_given_to_the_outer_waters": 6, "hydrogen_bonds_taken_from_them": 1, "ωB97M-V_charge_on_them_e": 0.53, "B3LYP-D4_bonds_to_the_centre_Å": {"F": [1.799, 1.801, 1.804], "H₂O": [2.047, 2.072, 2.112]}, "ωB97M-V_chemical_potential_less_that_with_no_outer_waters_kJ_per_mol": -26.9}], "the_first_cluster's_B3LYP-D4_atoms_Å": "Ti 0.000 0.000 0.000; F -0.431 1.702 -0.401; F 1.201 -0.370 -1.288; F 1.204 0.425 1.275; O -1.588 0.011 1.292; O 0.072 -1.980 0.606; O -1.407 -0.645 -1.437; H -2.297 0.729 1.208; H -2.040 -0.851 1.480; H -0.762 -2.330 1.002; H 0.329 -2.670 -0.105; H -1.102 -1.334 -2.099; H -2.330 -0.912 -1.165; O -5.623 -0.661 3.026; H -5.145 -1.503 3.182; H -5.051 0.038 3.421; O -5.493 0.153 0.479; H -5.629 -0.197 1.406; H -6.366 0.410 0.146; O -3.468 1.800 1.166; H -3.318 2.584 0.616; H -4.261 1.334 0.795; O -1.662 -5.007 0.079; H -2.000 -4.213 0.548; H -2.399 -5.300 -0.478; O 0.506 -3.814 -1.150; H -0.262 -4.352 -0.840; H 0.200 -3.385 -1.982; O -2.492 -2.551 1.348; H -3.069 -2.784 2.114; H -3.090 -2.322 0.594; O -4.183 -3.064 3.448; H -3.769 -3.106 4.325; H -4.705 -3.880 3.378; O -3.830 -1.538 -0.775; H -4.269 -2.062 -1.461; H -4.516 -0.923 -0.401; O -1.383 1.310 -3.538; H -1.514 0.729 -2.760; H -2.242 1.323 -3.987; O -3.951 1.391 3.880; H -3.754 1.720 2.976; H -4.407 2.122 4.324; O -0.550 -2.369 -3.268; H -0.134 -1.720 -3.900; H -1.262 -2.801 -3.764; O 0.457 -0.356 -4.752; H 0.326 -0.400 -5.711; H -0.197 0.311 -4.428"}, {"species": "[TiF₃(H₂O)₃]", "spin": "doublet", "spins_tried": ["doublet"], "ωB97M-V_⟨S²⟩": 0.751, "coordination_number": 6, "shape": "octahedral", "opposite_each_other": ["F and F", "F and H₂O", "H₂O and H₂O"], "bonds_to_the_centre": [{"donor": "F", "B3LYP-D4_lengths_Å": [1.878, 1.88, 1.923], "ωB97M-V_bond_orders": [0.63, 0.63, 0.56]}, {"donor": "H₂O", "B3LYP-D4_lengths_Å": [2.169, 2.172, 2.275], "ωB97M-V_bond_orders": [0.3, 0.3, 0.22]}], "ωB97M-V_charges_e": {"Ti": 1.45, "F, on average": -0.64, "H₂O, on average": 0.15}, "ωB97M-V_spin_on_the_centre": 0.96, "most_positive_proton": {"on": "O", "ωB97M-V_charge_e": 0.436, "B3LYP-D4_bond_length_Å": 0.971}, "ωB97M-V_levels_eV": {"highest filled": -7.912, "lowest empty": 0.557}, "ωB97M-V_dipole_D": 8.23, "ωB97M-V_SMD_solvation_energy_kJ_per_mol": -165.4, "B3LYP-D4_zero_point_energy_kJ_per_mol": 207.3, "symmetry_number": 2, "searched": {"relaxations by the learned potential": 176, "constitutions ranked by DFT": 8, "forms that DFT began to relax": 9}, "other_forms": [{"form": "[TiF₃(H₂O)₂]", "spin": "doublet", "shape": "trigonal bipyramidal", "donors": {"F": 3, "H₂O": 2}, "free_energy_above_it_with_no_outer_waters_kJ_per_mol": {"ωB97M-V": 18.1, "PBE0-D3(BJ)": 11.2, "r²SCAN-D4": 16.9, "LC-ωPBE-D3(BJ)": 12.4}}], "B3LYP-D4_harmonic_wavenumbers_cm⁻¹": "92 113 118 127 152 169 173 178 191 193 199 201 263 299 303 365 368 387 494 524 527 565 572 607 1577 1579 1582 3747 3749 3760 3821 3822 3836", "B3LYP-D4_atoms_Å": "Ti 0.000 0.000 0.000; F 1.324 1.388 -0.135; F -1.511 1.100 0.186; F 1.159 -1.473 -0.142; O -1.556 -1.647 0.202; O -0.252 0.033 -2.154; O 0.256 -0.026 2.157; H -2.441 -1.450 -0.144; H -1.313 -2.505 -0.180; H -0.563 -0.769 -2.605; H 0.479 0.379 -2.692; H -0.460 -0.394 2.701; H 0.526 0.799 2.591", "its_clusters_with_outer_waters": [{"hydrogen_bonds_given_to_the_outer_waters": 6, "hydrogen_bonds_taken_from_them": 6, "ωB97M-V_charge_on_them_e": 0.16, "B3LYP-D4_bonds_to_the_centre_Å": {"F": [1.895, 1.935, 1.944], "H₂O": [2.119, 2.145, 2.272]}, "ωB97M-V_chemical_potential_less_that_with_no_outer_waters_kJ_per_mol": -24.5}], "the_first_cluster's_B3LYP-D4_atoms_Å": "Ti 0.000 0.000 0.000; F 1.511 1.176 0.283; F -1.123 1.326 -0.872; F 0.854 -1.514 0.755; O -1.789 -1.379 -0.248; O 0.804 -0.464 -1.933; O -0.793 0.525 1.894; H -2.586 -0.930 -0.607; H -1.678 -2.244 -0.723; H 0.869 0.348 -2.491; H 0.391 -1.167 -2.508; H -1.448 -0.113 2.260; H -1.117 1.447 2.116; O -1.335 3.956 -0.017; H -1.285 3.094 -0.473; H -1.593 3.696 0.898; O 0.577 4.113 3.531; H 0.949 3.981 2.621; H 1.094 3.527 4.104; O -4.207 2.564 3.458; H -4.393 1.781 2.877; H -4.302 2.234 4.364; O -3.702 0.518 -0.831; H -4.246 0.660 -1.620; H -2.887 1.046 -0.964; O 1.333 3.789 0.910; H 0.451 3.976 0.518; H 1.463 2.832 0.719; O -2.615 -1.449 2.382; H -2.486 -2.237 2.930; H -2.358 -1.697 1.465; O 0.552 2.037 -3.026; H -0.204 2.066 -2.410; H 0.160 2.116 -3.910; O -0.228 -2.389 -3.487; H -0.674 -2.974 -2.827; H -0.939 -2.059 -4.056; O 0.852 -4.139 0.216; H 0.686 -4.629 1.036; H 0.899 -3.193 0.486; O -1.277 -3.768 -1.386; H -1.926 -4.487 -1.381; H -0.530 -4.050 -0.793; O -4.637 0.417 1.822; H -4.377 0.554 0.885; H -4.029 -0.288 2.128; O -1.688 2.941 2.504; H -2.549 2.886 2.989; H -1.016 3.383 3.072"}], "run_times": ["a search by a learned potential (OrbMol-v2, with a cheap continuum), with single points by B3LYP-D4 in C-PCM water in PySCF, 2 runs (3 to 16 atoms): 18 to 141 s each on 8 vCPUs (AMD EPYC).", "relaxation of the likeliest forms by B3LYP-D4 in C-PCM water, in PySCF, 2 runs (16 atoms): 223 to 815 s each on 8 vCPUs (AMD EPYC, Intel Xeon).", "a search by a learned potential (OrbMol-v2, with a cheap continuum), with single points and forces by B3LYP-D4 in C-PCM water in PySCF, 2 runs (16 atoms): 202 to 267 s each on 8 vCPUs (AMD EPYC).", "relaxation of the likeliest forms by B3LYP-D4 in C-PCM water, in PySCF (3 atoms): 17 s on 4 vCPUs (AMD EPYC).", "vibrations by B3LYP-D4 in C-PCM water, in PySCF, 3 runs (2 to 10 atoms): 5 to 182 s each on 4 vCPUs (AMD EPYC).", "def2-TZVPD single points in PySCF, in four functionals in SMD water, and in ωB97M-V also in C-PCM and a vacuum, 9 runs (2 to 16 atoms): 5 to 330 s each on 4 vCPUs (AMD EPYC).", "vibrations by B3LYP-D4 in C-PCM water, in PySCF, 2 runs (13 atoms): 158 to 192 s each on 16 vCPUs (AMD EPYC).", "a search for forms with more bound waters by a learned potential (OrbMol-v2, with a cheap continuum), with single points by B3LYP-D4 in C-PCM water in PySCF (16 atoms): 51 s on 8 vCPUs (AMD EPYC).", "a search of outer waters by a learned potential (OrbMol-v2, with a cheap continuum), 2 runs (49 atoms): 813 to 901 s each on 32 vCPUs (AMD EPYC).", "relaxation with outer waters by B3LYP-D4 in C-PCM water, in PySCF, 4 runs (49 atoms): 823 to 2,997 s each on 16 vCPUs (AMD EPYC, Intel Xeon).", "a search of outer waters by a learned potential (OrbMol-v2, with a cheap continuum), with a closed-shell stand-in for the centre, 2 runs (49 atoms): 885 to 1,109 s each on 32 vCPUs (AMD EPYC, Intel Xeon).", "vibrations with outer waters by B3LYP-D4 in C-PCM water, in PySCF, 5 runs (49 atoms): 1,311 to 1,642 s each on 32 vCPUs (AMD EPYC, Intel Xeon).", "def2-TZVPD single points in PySCF, in three functionals in SMD water, 2 runs (49 atoms): 1,055 to 1,595 s each on 16 vCPUs (AMD EPYC, Intel Xeon).", "relaxation by B3LYP-D4 in C-PCM water, in PySCF (2 atoms): 17 s on 4 vCPUs (AMD EPYC).", "ωB97M-V/def2-QZVPPD single point in SMD water, in PySCF, 4 runs (2 to 13 atoms): 5 to 260 s each on 4 vCPUs (AMD EPYC)."]}